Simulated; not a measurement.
{"formula": "Sr2NiAuN", "space_group": "P4/mmm", "property": "Bader charges", "method": {"name": "r²SCAN, with Bader's analysis of the density", "program": "our DFT code", "known_error": "In our tests on over 100 crystals, our DFT code's and VASP's mean charges of an element differed by 0.01 e in the median, and by about 0.3 e at most, in perchlorates, where our DFT code's match a calculation with all the electrons."}, "notes": ["A Bader charge is not an oxidation state: in a salt it's usually smaller, and in an alloy it also counts how the atoms share the space.", "Our own script averages the atoms' charges, and gives any maximum of the density on a bond between two like atoms of a non-metal or metalloid to those atoms.", "Electrons between the atoms, as in an electride, count as an atom's unless the density has a maximum there.", "The values leave out spin–orbit coupling."], "caution": "The crystal's structure or ground state is in some doubt; see the notes after the results.", "values": {"mean_charges_e": {"Sr": 1.37, "Ni": 0.01, "Au": -1.26, "N": -1.49}, "mean_basin_volumes_Å3": {"Sr": 18.3, "Ni": 18.7, "Au": 34.0, "N": 14.4}}, "structure": {"cell": {"a": 5.386, "c": 3.577}, "sites": [["Sr", "2e", 0, 0.5, 0.5], ["Ni", "1a", 0, 0, 0], ["Au", "1c", 0.5, 0.5, 0], ["N", "1b", 0, 0, 0.5]], "relaxed_in": "r²SCAN", "starting_structure": "a calculated one from the Alexandria database"}, "ground_state": {"method": "r²SCAN", "program": "our DFT code", "energy_above_hull_meV_per_atom": 35, "magnetic_order": "none", "kind_of_order_is_decided_in_this_method": false}, "notes_on_the_results": {"notes": ["The remaining notes are on the crystal's structure and ground state.", "The magnetic order is undecided, since the lowest states are too close to rank with confidence."]}, "run_times": {"this_property": ["Our DFT code, r²SCAN single point with Bader charges (5 atoms, 896 k-points): 14 s on 4 vCPUs (AMD EPYC)."]}}